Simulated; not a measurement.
{"formula": "Sr2MgAs2", "space_group": "Cmc2_1", "property": "phonon spectrum", "method": {"name": "harmonic phonons by finite displacements in r²SCAN+rVV10", "program": "The DFT code for the forces and phonopy 4.13 for the interpolation, with our own scripts for the force constants and sums", "known_error": "In our tests of r²SCAN on insulators without moments, the highest optical frequency at Γ, without any longitudinal shift, was typically 1.3% from the measured one (91 crystals) and the entropy at 298 K 1.2% (62), with nine in ten within about 6 and 4%, but one soft polar mode was 30% too low."}, "notes": ["The force constants are from frozen waves at 12 distinct wavevectors, on a superlattice that is at least 17 Å across.", "The LO–TO splitting is from Born charges and ε∞ found by perturbation theory with r²SCAN.", "The optical frequencies at Γ are without the shift of the longitudinal modes.", "The sums over the modes are given whether or not the crystal survives to each temperature, and leave out anharmonicity and thermal expansion.", "An instability between the calculated wavevectors could be missed, as could a weak one to a uniform strain.", "The Debye temperature is that of a Debye spectrum with the same mean frequency, and can lie far from the usual one, which rests on the sound waves.", "The dispersion's lines are in the reciprocal axes of the conventional cell, and run from Γ up to the wave that doubles the primitive cell. A point with * is interpolated, which is least sure for the lowest branches, and can make a real mode imaginary. At ζ = 0 the longitudinal modes have their shift for that direction.", "Wavevectors q are in the reciprocal axes of the conventional cell. After ≡ comes the shortest equivalent one.", "The remaining notes are on the crystal's structure and ground state.", "The gap in r²SCAN+rVV10 is typically 20 to 30% too narrow, by our tests."], "values": {"has_imaginary_modes": false, "highest_frequency_cm-1": 308, "optical_frequencies_at_gamma_cm-1": [79, 81, 86, 87, 92, 100, 109, 115, 124, 128, 131, 133, 140, 140, 142, 146, 151, 154, 161, 165, 168, 190, 226, 266, 277, 286, 286], "highest_longitudinal_frequency_at_gamma_cm-1": 308, "frequencies_at_zone_boundary_cm-1": {"q = (1, 0, 1/2) ≡ (0, 1, 1/2)": [39, 39, 66, 66, 81, 81, 86, 86, 102, 102, 122, 122, 131, 131, 136, 136, 140, 140, 144, 144, 160, 160, 170, 170, 222, 222, 278, 278, 286, 286], "q = (0, 0, 1/2)": [41, 41, 59, 59, 65, 65, 93, 93, 101, 101, 123, 123, 129, 129, 133, 133, 144, 144, 144, 144, 160, 160, 172, 172, 224, 224, 278, 278, 286, 286], "q = (1, 0, 0) ≡ (0, 1, 0)": [41, 49, 60, 62, 72, 84, 85, 93, 94, 111, 111, 126, 130, 131, 135, 137, 138, 146, 150, 150, 151, 165, 175, 183, 193, 224, 278, 279, 286, 286], "q = (1/2, 1/2, 1/2)": [51, 51, 87, 87, 95, 95, 102, 102, 113, 113, 119, 119, 125, 125, 140, 140, 144, 144, 159, 159, 167, 167, 170, 170, 212, 212, 261, 261, 298, 298], "q = (1/2, 1/2, 0)": [69, 80, 80, 80, 92, 94, 103, 109, 109, 117, 118, 121, 124, 126, 133, 134, 144, 147, 155, 163, 163, 166, 167, 174, 201, 217, 252, 267, 292, 301]}, "dispersion_cm-1": {"(ζ, 0, 0)": {"ζ = 0": [0, 0, 0, 79, 81, 87, 87, 92, 100, 109, 115, 124, 128, 131, 134, 140, 140, 142, 146, 154, 161, 165, 168, 183, 190, 227, 266, 277, 286, 308], "ζ = 1/2": [70, 79, 80, 81, 93, 95, 99, 109, 113, 116, 118, 120, 124, 126, 133, 137, 142, 147, 155, 161, 165, 166, 168, 174, 201, 217, 252, 267, 292, 301], "ζ = 1": [41, 49, 60, 62, 72, 84, 85, 93, 94, 111, 111, 126, 130, 131, 135, 137, 138, 146, 150, 150, 151, 165, 175, 183, 193, 224, 278, 279, 286, 286]}, "(0, ζ, 0)": {"ζ = 0": [0, 0, 0, 79, 81, 86, 87, 92, 100, 109, 118, 124, 131, 133, 136, 140, 142, 146, 147, 151, 156, 161, 167, 188, 190, 228, 277, 279, 285, 286], "ζ = 1/2": [25, 28, 42, 73, 76, 83, 86, 91, 106, 110, 111, 126, 129, 133, 135, 139, 139, 146, 149, 151, 152, 166, 171, 185, 192, 226, 277, 279, 285, 286], "ζ = 1": [41, 49, 60, 62, 72, 84, 85, 93, 94, 111, 111, 126, 130, 131, 135, 137, 138, 146, 150, 150, 151, 165, 175, 183, 193, 224, 278, 279, 286, 286]}, "(0, 0, ζ)": {"ζ = 0": [0, 0, 0, 79, 81, 86, 87, 93, 100, 109, 115, 124, 128, 131, 133, 140, 141, 144, 151, 151, 154, 165, 168, 171, 221, 227, 266, 281, 285, 286], "ζ = 1/4*": [26, 33, 38, 70, 73, 75, 87, 87, 103, 112, 120, 125, 127, 132, 135, 137, 138, 144, 146, 149, 155, 165, 168, 173, 221, 227, 271, 281, 286, 286], "ζ = 1/2": [41, 41, 59, 59, 65, 65, 93, 93, 101, 101, 123, 123, 129, 129, 133, 133, 144, 144, 144, 144, 160, 160, 172, 172, 224, 224, 278, 278, 286, 286]}}, "density_of_states": {"bin_width_cm-1": 20, "percent_of_modes": [0, 1, 5, 7, 12, 10, 18, 15, 12, 1, 5, 1, 2, 5, 5, 1]}, "mean_frequency_cm-1": 147, "mean_frequency_by_element_cm-1": {"Sr": 112, "Mg": 235, "As": 138}, "debye_temperature_of_the_mean_frequency_K": 282, "widest_gap_cm-1": 23, "branch_groups": [{"branches": 26, "range_cm-1": [0, 228], "kinetic_energy_percent": {"Sr": 46, "As": 45}}, {"branches": 4, "range_cm-1": [251, 308], "kinetic_energy_percent": {"Mg": 85, "As": 11}}], "zero_point_energy_meV_per_atom": 27.3, "vibrational_free_energy_meV_per_atom": {"50 K": 27, "100 K": 22, "200 K": 0, "298 K": -33, "600 K": -177, "1000 K": -428}, "vibrational_entropy_J_per_K_mol_atoms": {"50 K": 4.3, "100 K": 13.4, "200 K": 27.5, "298 K": 36.7, "600 K": 53.7, "1000 K": 66.4}, "isochoric_heat_capacity_J_per_K_mol_atoms": {"50 K": 8.8, "100 K": 17.3, "200 K": 22.5, "298 K": 23.8, "600 K": 24.6, "1000 K": 24.8}, "isochoric_specific_heat_at_298_K_J_per_g_K": 0.34, "mean_on_site_force_constant_N_per_m": {"Sr": 74, "Mg": 85, "As": 93}, "rms_displacement_along_one_axis_at_298_K_Å": {"Sr": 0.105, "Mg": 0.103, "As": 0.096}, "rms_displacement_along_one_axis_at_0_K_Å": {"Sr": 0.045, "Mg": 0.058, "As": 0.044}, "rms_displacement_by_axis_at_298_K_Å": {"Sr": {"a": 0.099, "b": 0.107, "c": 0.108}, "Mg": {"a": 0.092, "b": 0.104, "c": 0.112}, "As": {"a": 0.085, "b": 0.097, "c": 0.104}}}, "structure": {"cell": {"a": 4.438, "b": 16.758, "c": 7.66}, "sites": [["Sr", "4a", 0, 0.0366, 0], ["Sr", "4a", 0, 0.2037, 0.3339], ["Mg", "4a", 0, 0.405, 0.1493], ["As", "4a", 0, 0.1713, 0.7329], ["As", "4a", 0, 0.44, 0.7966]], "relaxed_in": "r²SCAN+rVV10", "starting_structure": "a calculated one, made by putting other elements into a structure from the Materials Project or the Crystallography Open Database and relaxing it with the learned potential PET-OMat"}, "ground_state": {"method": "r²SCAN+rVV10", "program": "dft", "energy_above_hull_meV_per_atom": 0, "magnetic_order": "none"}, "notes_on_the_results": {"notes": ["The zone's boundary is listed only where a wave doubles the cell. The softest mode there has 58% of its kinetic energy on Sr and 37% on As. Sr moves furthest."]}, "run_times": {"this_property": ["r²SCAN+rVV10 single point (10 atoms, 96 k-points): 41 s on 4 vCPUs (Intel Xeon).", "r²SCAN+rVV10 single point, 176 runs: from 6 s (10 atoms, 96 k-points) to 2.0 min (40 atoms, 24 k-points) on 16 vCPUs, summing to 2.3 h.", "r²SCAN DFPT permittivity and Born charges with their ground state (10 atoms, 48 k-points, 162-point k-mesh for the density and further k-points of its own for the field's response): 80 s on 16 vCPUs (AMD EPYC).", "phonopy, phonon spectrum and thermal properties from given force constants (10 atoms): 2 s on 4 vCPUs (Intel Xeon).", "phonopy, phonon density of states from given force constants (10 atoms): 2 s on 4 vCPUs (Intel Xeon).", "phonopy, phonon dispersion from given force constants (10 atoms): 1 s on 4 vCPUs (Intel Xeon).", "Together these used 37 vCPU-hours."]}}